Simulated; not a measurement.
{"formula": "Ba5Gd8Zn4O21", "space_group": "I4/m", "property": "magnetic ground state among collinear orders", "method": {"name": "r²SCAN", "program": "dft", "known_error": "On compounds whose moments are Gd's in our tests, it told rightly whether a magnet has a net moment or is an antiferromagnet in 74 of 88, and gave a net moment to 14 of the 68 antiferromagnets. Its competing phases and elements may have used any of our builds. Put on one zero, their energies agreed within 0.13 meV per atom in nine of ten, but about one magnetic run in fifty ended in another state."}, "notes": ["The moments are spins alone, and a site's is that within a sphere whose radius is about 0.4 of its atom's shortest bond.", "A label such as Gd1 counts that element's sites, in the structure's order.", "The gap in r²SCAN is typically 20 to 30% too narrow, by our tests."], "caution": "Some of these results are doubtful; see the notes after them.", "structure": {"cell": {"a": 13.901, "c": 5.763}, "sites": [["Ba", "2a", 0, 0, 0], ["Ba", "8h", 0.1383, 0.4663, 0], ["Gd", "8h", 0.167, 0.7525, 0], ["Gd", "8h", 0.3566, 0.5886, 0], ["Zn", "8h", 0.041, 0.2525, 0], ["O", "2b", 0, 0, 0.5], ["O", "8h", 0.0342, 0.6268, 0], ["O", "16i", 0.0465, 0.8214, 0.2474], ["O", "16i", 0.1467, 0.2599, 0.2446]], "relaxed_in": "r²SCAN", "starting_structure": "a measured one from the Crystallography Open Database"}, "values": {"magnetic_order": "antiferromagnetic", "kind_of_order_is_decided_in_this_method": false, "net_moment_μB_per_formula_unit": 0.0, "site_moments_μB": {"Gd1": [6.86, -6.86], "Gd2": [6.86, -6.86]}, "list_of_orders": [{"order": "spins opposed in all of the Gd2–Gd2 pairs at 3.31 Å, none of the Gd1–Gd2 pairs at 3.48 Å, none of the Gd2–Gd2 pairs at 4.69 Å and none of the Gd1–Gd2 pairs at 4.80 Å", "energy_meV_per_magnetic_atom": -3.5}, {"order": "the ground state's order (spins opposed in half of the Gd2–Gd2 pairs at 3.31 Å, none of the Gd1–Gd2 pairs at 3.48 Å, all of the Gd2–Gd2 pairs at 4.69 Å and half of the Gd1–Gd2 pairs at 4.80 Å)", "energy_meV_per_magnetic_atom": -3.5}, {"order": "spins opposed in all of the Gd2–Gd2 pairs at 3.31 Å, all of the Gd1–Gd2 pairs at 3.48 Å, none of the Gd2–Gd2 pairs at 4.69 Å and none of the Gd1–Gd2 pairs at 4.80 Å", "energy_meV_per_magnetic_atom": -3.3}, {"order": "spins opposed in half of the Gd2–Gd2 pairs at 3.31 Å, half of the Gd1–Gd2 pairs at 3.48 Å, all of the Gd2–Gd2 pairs at 4.69 Å and all of the Gd1–Gd2 pairs at 4.80 Å", "energy_meV_per_magnetic_atom": -3.2}, {"order": "parallel spins", "energy_meV_per_magnetic_atom": 0}]}, "ground_state": {"method": "r²SCAN", "program": "dft", "energy_above_hull_meV_per_atom": 0}, "notes_on_the_results": {"notes": ["By their coarse meshes of k-points, the list's energies can be several meV off.", "The magnetic order is undecided, since the lowest states are too close to rank with confidence. One of them has a net moment of 14.0 μB per formula unit, and the values are for another. Spins are opposed in half of the Gd2–Gd2 pairs at 3.31 Å and in none of the Gd1–Gd2 pairs at 3.48 Å. The spins form alternating (110) layers, 1.3 to 1.8 Å apart. The pairs that O bridges at over 140° are Gd–O–Gd at 4.69 Å (180°), all opposed; and Gd–O–Gd at 4.80 Å (168°), half opposed.", "This is the lowest state found from 46 collinear starts. The list's distances and energies, per Gd, are from rougher runs with fewer k-points, on the structure relaxed from parallel spins. With the full k-points, and relaxed only where that promised a gain, this state lies 3.5 meV per Gd below parallel spins. Relaxing this order promised next to no gain, so its structure is the one to which the parallel start relaxed. The list leaves out further states, from −3.3 up."]}}